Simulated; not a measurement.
{"film": "amorphous In–Ga oxide (In:Ga = 2:1)", "defect": "one added Cl", "series": "Added Cl atoms in amorphous In–Ga oxide (In:Ga = 2:1), from site to site", "method": "Plane-wave PAW DFT in our DFT code, at the one k-point (¼, ¼, ¼) and at the film's own fixed lattice. r²SCAN found the structures, with the middle of a smooth cutoff at 330 eV in the searches and then at 540 eV. HSE06, DD-PBE0 and HISS are single points at those structures, at 510 eV. DD-PBE0 has 1/ε∞ = 0.259 of exact exchange, by the film's calculated ε∞, and HISS is a double range-separated hybrid. An even number of electrons was relaxed without spin, and then tested for a lower magnetic state in r²SCAN, but not in the hybrids. \"HSE06, relaxed\" is no single point, but has each structure converged again in HSE06. At each charge DFT relaxed starting structures about the site. Where a first round of those gave a form of the wanted sort, with an even number of electrons, a learned potential proposed more. The lowest form of that sort was taken, which needn't be the lowest in the cell. Where hops were searched, it then settled, step by step, into any lower minimum that it reaches with its charge kept, either over less than 0.2 eV or, if that minimum is no hop away, by a way no higher than its lowest hop. The film wasn't annealed about it. Only the ion Cl⁻ was searched, between the film's atoms or in the place of an O that it pushes out. The first starts lay within about 3.5 Å of the chosen O, and were followed wherever they relaxed to. A formation energy has the Fermi level at the same method's conduction edge, counts Cl from ½Cl₂ at rest, and has Kumagai and Oba's correction for a charge's images. The edges are from a 2×2×2 mesh through Γ. Electrons that spread over more than a quarter of the atoms are the band's, and give no value. Atoms' charges and spins, lengths and harmonic wavenumbers are r²SCAN's, the last with all but the defect's own atoms held. A free energy adds the ideal gases, those atoms' modes and an O₂'s spin states, less the chosen O's three modes for each O of the film that those atoms include or replace, and no other change in the film's vibrations or edges. To see whether the glass itself had relaxed, each of r²SCAN's forms was undone and relaxed, which can miss a gain. A form one hop away wasn't, and may include one. It's the end of a hop that was recorded, and others may end lower. In, Ga and Zn count as bonded to O, F or N within 2.65, 2.35 and 2.5 Å, and to Cl within 0.35 more. Two anions are bonded within 2.1 Å, or 2.3 with Cl. A metal's count of O leaves out an added O₂. Its bond to O is broken or made if it passes that length by 0.15 Å on both sides. Coordinates are in Å from the middle of the defect's anions, or from the O that has most of a lone hole, as are a form's distances to the chosen site and to other forms. The film's change leaves out any atom that is added or taken out, with its bonds.", "film's_making": "The film is modelled by 8 cubic, periodic and stoichiometric cells of 180 atoms, with no surface and no hydrogen of their own. A learned potential cooled each from a melt, at 10 K/ps from 1,900 to 700 K, at no pressure. r²SCAN relaxed the cells to zero pressure, though a cube keeps a shear stress of about 1 GPa, and aged them: it put a vacancy (neutral, and +2) or a proton at each O, or a hydride beside each metal atom, relaxed, undid that and relaxed again, and kept any form that was over 0.04 eV lower with no O–O or metal–metal bond. A wider search can still find lower ones. A sputtered or ALD film isn't made so, and its structure may differ.", "known_errors": "At 30 sites of ten such defects in three compositions, r²SCAN's search was repeated with up to twice the starts and other random shakes. Of their 55 forms, 51 kept their energy within 0.05 eV. The other four differed by 0.3 to 0.5 eV (20 to 35% of r²SCAN's mean gap), two each way, so a search can miss a lower form. In cells four times as large, relaxed again in r²SCAN at the lower cutoff and with no new search, 55 formation energies moved by 0.13 eV, and 39 levels by 0.12 (root mean squares; both about 9% of that gap). Those of charged added O, of two holes and of two trapped electrons moved by up to 0.5. At the same structures, 16 r²SCAN levels differed in VASP by 0.04 eV, and 47 formation energies by 0.08 (root mean squares; 3 and 6% of that gap).", "lab_check": "No energy or level of this defect in an amorphous film was compared with a measurement, so those and their trends with composition are unchecked. In crystals, the enthalpies of making ZnCl₂, GaCl₃ and InCl₃ from their metals' oxides and Cl₂, with O₂ given off, were compared with measured ones, at 298 K and with r²SCAN's harmonic modes. HSE06's were 0.06 eV off for each Cl (a root mean square; 25% of these small enthalpies), within our bar of 0.2 eV, r²SCAN's 28%, DD-PBE0's 24% and HISS's 9%. HSE06's changes between metals were off by 12% of the measured changes, within our bar of 50%. None has dispersion, which would lower these open crystals, so errors may cancel there. HSE06's gap of amorphous InGaZnO₄ is 21% under measured ones, and DD-PBE0's and HISS's are 8 to 9% over.", "cell": {"atoms": "In48 Ga24 O108", "side_Å": 13.11, "film's_density_g/cm³": 6.44}, "site": "cell 8, site 99, an O that was chosen at random, apart from its cell's others", "cell's_gap_eV": {"r²SCAN": 1.36, "HSE06": 2.33, "DD-PBE0": 3.1, "HISS": 3.3, "HSE06, relaxed": 2.37}, "calculated_static_permittivity_in_the_correction": 14.8, "charges": [{"charge": "−1", "starting_structures": "54", "it_is": "a chloride ion", "its_anions": [{"atom": "Cl", "its_metals_(and_how_many_O_each_has)": "In at 2.44 Å (4 O), In at 2.74 Å (4 O)", "Bader_charge_e": -0.66}], "from_the_chosen_site_Å": 7.21, "film's_change": {"furthest_move": "O by 3.20 Å", "move_over_0.5_Å": "25 O, 4 Ga and 8 In", "bonds_broken": "12 In–O and 3 Ga–O", "bonds_made": "10 In–O and 3 Ga–O"}, "atoms_within_3.5_Å_xyz": "Cl 0.00 0.00 0.00; In 1.52 0.52 1.84; In 0.79 -0.12 -2.62; O 0.27 -2.02 -2.06; Ga -0.97 -2.67 -0.89; O -2.50 0.29 1.83; O -0.74 1.21 -2.80; In -3.16 -0.04 -0.07; O -1.75 2.63 0.21; O -0.16 1.22 2.99; Ga -1.60 2.02 1.96; O 2.93 1.37 0.30; O -2.57 -1.84 -0.86; O -0.31 -3.30 0.72; O 1.12 2.75 -1.74; O 2.41 -1.31 2.13", "its_own_atoms'_wavenumbers_cm⁻¹": [279, 176, 127], "formation_energy_eV": {"r²SCAN": -0.7, "HSE06": -0.72, "DD-PBE0": -1.12, "HISS": -1.74, "HSE06, relaxed": -0.75}, "of_which_the_images'_correction_in_r²SCAN_eV": 0.11, "to_add_for_a_free_energy_eV": {"against": "1 bar of Cl₂"}}], "notes": ["At charge −1, the film doesn't go back once the defect is undone, but in r²SCAN stays 0.30 eV over where it began."], "note_on_the_runs": "A run of rough relaxations has up to four, with the time of all and the steps of the longest.", "run_times": ["rough r²SCAN relaxations of a search, in our DFT code, 17 runs (180 to 181 atoms): 71 to 1,111 s each on 4 vCPUs (AMD EPYC, Intel Xeon).", "relaxations with a learned potential, and not DFT (181 atoms): 7 s on one shared H100.", "r²SCAN relaxation and single point, in our DFT code, 3 runs (180 to 181 atoms): 176 to 426 s each on 8 vCPUs (AMD EPYC, Intel Xeon).", "single points in HSE06, DD-PBE0, HISS, with the search for lower states, in our DFT code (181 atoms): 54 s on one H100.", "HSE06 relaxation and single point, in our DFT code (181 atoms): 34 s on one H100.", "r²SCAN force constants by finite differences, in our DFT code, 2 runs (180 to 181 atoms): 180 to 271 s each on 8 vCPUs (AMD EPYC).", "the molecule Cl₂ in each method, with its modes, in our DFT code (2 atoms): 129 s on 8 vCPUs (AMD EPYC).", "rough r²SCAN relaxations of a search, in our DFT code (180 atoms): 48 s on 8 vCPUs (AMD EPYC).", "single points in HSE06, DD-PBE0, HISS, with the search for lower states, in our DFT code (180 atoms): 38 s on one H200.", "HSE06 relaxation and single point, in our DFT code (180 atoms): 20 s on one H200.", "single points in r²SCAN, HSE06, DD-PBE0, HISS, with the search for lower states, in our DFT code (180 atoms): 149 s on one H200.", "single points in HSE06, with the search for lower states, in our DFT code (180 atoms): 36 s on one H200."]}